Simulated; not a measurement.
{"formula": "V3Co4B7", "space_group": "Cmcm", "property": "relaxed structure and formation energy", "method": {"name": "r²SCAN", "program": "dft", "known_error": "On magnetic metals in our tests, it missed measured formation enthalpies by 0.08 eV per atom and volumes by 2% on average. Its competing phases and elements may have used any of our builds. Put on one zero, their energies agreed within 0.13 meV per atom in nine of ten, but about one magnetic run in fifty ended in another state."}, "notes": ["A learned potential took the relaxation's first steps, and DFT finished it. No distortion of lower symmetry was looked for, except any that an order of spins or orbitals brings, so the crystal may be unstable against one.", "The hull is built from a list of measured and predicted phases of these elements, in the same method. Most of those were relaxed by a learned potential and then loosely by DFT, which in a few left the potential's cell as it was.", "In our tests the cohesive energies of 22 transition metals missed by 0.4 eV per atom on average, and a compound carries its elements' errors in proportion.", "The states at the Fermi level are averaged over about 0.1 eV.", "A label such as V1 counts that element's sites, in the structure's order.", "The formation energy is relative to bcc V, ferromagnetic fcc Co (lower in r²SCAN than its usual form) and α-rhombohedral B.", "Our list of phases has no other structure of this formula, so none was compared.", "r²SCAN puts the magnetic metals Cr, Fe and Co too low in energy beside many of their compounds, so one that has been made can seem unstable, most of all where that element is among its competing phases. In our tests, the formation energies of CoSb, Co₂P, Zr₂Co, HfCo₂, FeGe, FeSi and Cr₃Si lay about 0.1 to 0.2 eV per atom above measured ones, but those of Pt's alloys with Cr or Fe (CrPt₃, FePt, FePt₃ and Fe₃Pt) lay about as far below.", "r²SCAN can give a metal moments that are too large, or that the real one lacks, and can choose the wrong order."], "caution": "Some of these results are doubtful; see the notes after them.", "values": {"formation_energy_eV_per_atom": -0.484, "energy_above_hull_meV_per_atom": 80, "cohesive_energy_eV_per_atom": 5.93, "band_gap_eV": 0.0, "states_at_fermi_level_per_eV_per_atom": 0.55, "unenhanced_sommerfeld_coefficient_mJ_per_K2_per_mol_of_atoms": 1.31, "density_g_per_cm3": 6.57, "volume_Å3_per_atom": 8.38, "magnetic_order": "ferromagnetic", "kind_of_order_is_decided_in_this_method": false, "net_moment_μB_per_formula_unit": 3.2, "dimensions_of_bonding": 3, "is_polar": false, "nearest_neighbours_Å": {"B–B": 1.69, "Co–B": 1.95, "V–B": 2.24}, "neighbours": {"V1": "8 B (4 at 2.33 and 4 at 2.39 Å), 8 Co at 2.60 to 3.00 Å and 2 V at 2.97 Å", "V2": "9 B at 2.24 to 2.58 Å, 6 Co at 2.65 to 2.75 Å and 3 V (1 at 2.91 and 2 at 2.97 Å)", "Co1": "10 B (4 at 2.10, 4 at 2.13 and 2 at 2.15 Å) and 5 V (2 at 2.74, 2 at 2.75 and 1 at 2.78 Å)", "Co2": "5 B (1 at 1.95 and 4 at 2.01 Å), 2 Co at 2.40 Å and 5 V (1 at 2.67 and 4 at 2.69 Å)", "Co3": "4 B (1 at 1.98 and 3 at 2.06 Å), 3 Co (1 at 2.40 and 2 at 2.44 Å) and 5 V (2 at 2.60, 2 at 2.65 and 1 at 3.00 Å) [CoB₄ tetrahedron, angles 92 to 122°; 2 more Co at 2.97 Å]", "B1 and B3": "2 B at 1.77 to 1.81 Å, 3 Co at 1.95 to 2.15 Å and 4 V at 2.33 to 2.37 Å", "B2": "1 B at 1.78 Å, 5 Co (2 at 2.01 and 3 at 2.06 Å) and 3 V (2 at 2.39 and 1 at 2.58 Å)", "B4": "3 B (1 at 1.69, 1 at 1.77 and 1 at 1.78 Å), 2 Co at 2.10 Å and 4 V at 2.24 Å"}, "lowest_mixture_of_other_formulas": [{"formula": "VCo2B4", "space_group": "Immm", "share_of_atoms": 0.562, "formation_energy_eV_per_atom": -0.513, "structure_is_from": "Alexandria"}, {"formula": "V3B4", "space_group": "P-4m2", "share_of_atoms": 0.312, "formation_energy_eV_per_atom": -0.882, "structure_is_from": "our own calculations"}, {"formula": "Co", "share_of_atoms": 0.125}], "energy_above_that_mixture_meV_per_atom": 80}, "structure": {"cell": {"a": 2.965, "b": 17.93, "c": 8.832}, "sites": [["V", "4c", 0, 0.1958, 0.25], ["V", "8f", 0, 0.0772, 0.5514], ["Co", "4c", 0, 0.0407, 0.25], ["Co", "4c", 0, 0.3449, 0.25], ["Co", "8f", 0, 0.304, 0.5083], ["B", "4c", 0, 0.4537, 0.25], ["B", "8f", 0, 0.2126, 0.6494], ["B", "8f", 0, 0.3906, 0.6477], ["B", "8f", 0, 0.4854, 0.5909]], "relaxed_in": "r²SCAN", "before_relaxation": {"source": "a guess, made by putting other elements into another crystal's structure, and relaxing or resizing it with learned potentials", "space_group": "Cmcm", "cell": {"a": 3.015, "b": 17.745, "c": 8.712}, "sites": [["V", "4c", 0, 0.1982, 0.25], ["V", "8f", 0, 0.0783, 0.5512], ["Co", "4c", 0, 0.041, 0.25], ["Co", "4c", 0, 0.3452, 0.25], ["Co", "8f", 0, 0.3031, 0.506], ["B", "4c", 0, 0.4539, 0.25], ["B", "8f", 0, 0.2104, 0.6442], ["B", "8f", 0, 0.3886, 0.6467], ["B", "8f", 0, 0.485, 0.5914]]}}, "notes_on_the_results": {"notes": ["The relaxed crystal is itself among the listed phases, one built by analogy with a form of Nb₃Co₄B₇.", "The magnetic order is undecided, since the lowest states are too close to rank with confidence."]}, "run_times": {"relaxation_and_ground_state": ["The learned potential PET-OMat, first guess at the structure, which DFT may not use (28 atoms): 10 s on 4 vCPUs (AMD EPYC).", "r²SCAN single point (28 atoms, 40 k-points, spin-polarised): 41 s on 4 vCPUs (Intel Xeon).", "r²SCAN single point, 29 runs: from 15 s (28 atoms, 240 k-points, light settings) to 5.0 min (28 atoms, 540 k-points, spin-polarised) on 16 vCPUs, summing to 42 min.", "r²SCAN relaxation, 9 runs: from 42 s (28 atoms, 240 k-points, 6 steps) to 2.5 min (28 atoms, 192 k-points, spin-polarised, 11 steps) on 16 vCPUs, summing to 14 min.", "r²SCAN single point with band energies (28 atoms, 540 k-points, bands at 217 k-points, spin-polarised): 60 s on 16 vCPUs (AMD EPYC).", "Together these used 15 vCPU-hours."]}}